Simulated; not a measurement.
{"formula": "YCo2Al", "space_group": "Pmma", "property": "optical response and colour of a metal", "method": {"name": "r²SCAN", "program": "dft", "known_error": "In our tests on 21 metals, its reflectance near 633 nm missed the measured one by 4 percentage points in the median, but by 19 to 28 in copper, TiN and AuAl₂, and in an earlier test by 38 in VN."}, "notes": ["The spectrum is that of independent particles, without local fields or spin–orbit coupling. The free electrons' damping isn't calculated, but taken as 0.1 eV. The transitions between bands are smeared by 0.1 eV, and their lifetimes, which would smooth peaks and dips, are left out.", "A reflectance is a flat surface's at normal incidence, and the colour is that of its mirror reflection in daylight. They and ε are means over polarisations. The film is free-standing and has that mean ε, and the sunlight is AM1.5G. The sphere is far smaller than the wavelength, and a value for a range is a mean over photon energy. The dip is the lowest clear local minimum from 390 to 750 nm, and its place is only rough.", "These are the figures of the magnetic order that is given, and can change much with that order. The plasma energy and colour can be far off if the moments are false.", "The lowest plasmon is taken as the first energy at which ε₁ rises through zero with an ε₂ under 2, or under 5 if that zero is sharp. The strongest peak of energy loss can lie far higher. Over 8 eV ε₁ often grazes zero, so the plasmon can be many eV wide, and another zero could have counted. Its energy hasn't been tested against measurement.", "The remaining notes are on the crystal's structure and ground state.", "r²SCAN puts the magnetic metals Cr, Fe and Co too low in energy beside many of their compounds, so one that has been made can seem unstable, most of all where that element is among its competing phases.", "r²SCAN can give a metal moments that are too large, or that the real one lacks, and can choose the wrong order."], "caution": "The crystal's structure or ground state is in some doubt; see the notes after the results.", "values": {"unscreened_plasma_energy_of_free_electrons_eV": 3.19, "least_unscreened_plasma_energy_over_polarisations_eV": 2.33, "polarisation_of_plasmon_and_onset": "along b", "lowest_plasmon_eV": 14.54, "interband_onset_eV": null, "reflectance_percent": {"450 nm": 56, "550 nm": 52, "633 nm": 56, "650 nm": 56}, "permittivity_at_633_nm": {"ε1": 0.02, "ε2": 22}, "dip_in_reflectance": {"wavelength_nm": 530, "reflectance_percent": 52}, "interband_ε2": {"0.5 eV": 61, "0.75 eV": 60, "1 eV": 36, "1.25 eV": 27, "1.5 eV": 22, "2 eV": 21, "3 eV": 15, "5 eV": 6.6}, "colour_CIELAB": {"L*": 78, "a*": 3, "b*": -2, "C*": 4}, "sunlight_absorbed_by_an_opaque_piece_percent": 41, "daylight_through_a_10_nm_film_percent": 22, "width_of_hyperbolic_range_eV": 0.0, "absorption_of_a_small_sphere_in_water_um2_per_um3": {"400 to 700 nm": 14, "700 to 1350 nm": 5.4}, "mean_interband_ε2_from_800_to_2500_nm": 41}, "structure": {"cell": {"a": 4.895, "b": 3.965, "c": 6.904}, "sites": [["Y", "2e", 0.25, 0, 0.3111], ["Co", "2b", 0, 0.5, 0], ["Co", "2e", 0.25, 0, 0.9019], ["Al", "2f", 0.25, 0.5, 0.6665]], "relaxed_in": "r²SCAN", "starting_structure": "a calculated one from the Alexandria database"}, "ground_state": {"method": "r²SCAN", "program": "dft", "energy_above_hull_meV_per_atom": 32, "magnetic_order": "ferromagnetic", "kind_of_order_is_decided_in_this_method": false}, "notes_on_the_results": {"notes": ["The free electrons' plasma energy is 3.19 eV (3.4 along a, 3.7 along b and 2.3 along c). The plasmon is given for light polarised along b, where the crystal conducts best. That polarisation's ε₁ first rises through zero at 2.27 eV, but with an ε₂ of 17 that is too damped to count as a plasmon. The lowest zero that is sharp, or has little loss, is the plasmon at 14.54 eV.", "For light polarised along b, the ε₂ of the transitions between bands is already over 1 at 0.3 eV, the lowest energy that is looked at, so no onset is given. A clear window, in which it stays under 1 just above the plasmon, is looked for only where the plasmon lies under 5 eV.", "At 633 nm, by axis, ε is 4.4 + 26i along a, −2.2 + 19i along b and −2.1 + 20i along c.", "The absorption of a small sphere of it in water has no strong, clear peak between 0.5 and 5 eV, but rises to 77 μm² per μm³ by 5 eV. The sphere's plasmon needs ε₁ near −3.5 and a small ε₂.", "From 1.30 eV to 2.26 eV, ε₁ is negative for one polarisation and positive for another, and that is the widest of several such stretches. But to count as hyperbolic it has to be larger in size than ε₂ in both, and no such range is 0.05 eV wide. Within that stretch it comes nearest at 1.41 eV, where ε is 4.4 + 19i along a, −4.8 + 21i along b and −3.1 + 28i along c.", "The remaining notes are on the crystal's structure and ground state.", "The magnetic order is undecided, since the lowest states are too close to rank with confidence."]}, "run_times": {"this_property": ["r²SCAN single point with independent-particle optics (8 atoms, 660 k-points, 330-point k-mesh for the optics, 123 bands, k·p interpolation between the k-points, spin-polarised): 41 s on 16 vCPUs (AMD EPYC)."]}}